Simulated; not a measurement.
{"formula": "C6H6AgNO3S", "space_group": "P2_1/c", "property": "Bader charges", "method": {"name": "r²SCAN+rVV10, with Bader's analysis of the density", "program": "our DFT code", "known_error": "In our tests on over 100 crystals, our DFT code's and VASP's mean charges of an element differed by 0.01 e in the median, and by about 0.3 e at most, in perchlorates, where our DFT code's match a calculation with all the electrons."}, "notes": ["Sites are numbered by element in the order of the structure's list, and are given only where an element's atoms differ by 0.05 e or more.", "A Bader charge is not an oxidation state: in a salt it's usually smaller, and in an alloy it also counts how the atoms share the space.", "Our own script averages the atoms' charges, and gives any maximum of the density on a bond between two like atoms of a non-metal or metalloid to those atoms.", "The remaining notes are on the crystal's structure and ground state.", "r²SCAN+rVV10 puts Cu's and Ag's filled d levels too high, so such a compound's gap is typically 0.6 to 1.1 eV too narrow, and can close."], "structure": {"cell": {"a": 9.104, "b": 8.778, "c": 9.383, "beta": 100.9}, "sites": [["Ag", "4e", 0.0398, 0.2173, 0.1153], ["C", "4e", 0.3257, 0.093, 0.6258], ["C", "4e", 0.3716, 0.615, 0.7571], ["C", "4e", 0.3812, 0.0334, 0.7633], ["C", "4e", 0.4224, 0.1648, 0.5476], ["C", "4e", 0.4265, 0.676, 0.8941], ["C", "4e", 0.4674, 0.5433, 0.6793], ["O", "4e", 0.1067, 0.5046, 0.7608], ["O", "4e", 0.1247, 0.7263, 0.2069], ["O", "4e", 0.1652, 0.5822, 0.5285], ["N", "4e", 0.1712, 0.0803, 0.5673], ["H", "4e", 0.127, -0.0101, 0.613], ["H", "4e", 0.1519, 0.0657, 0.4573], ["H", "4e", 0.3053, 0.522, 0.3231], ["H", "4e", 0.3513, 0.7319, 0.9546], ["H", "4e", 0.3789, 0.2103, 0.4403], ["H", "4e", 0.4221, 0.4945, 0.5744], ["S", "4e", 0.1792, 0.6202, 0.6827]], "relaxed_in": "r²SCAN+rVV10", "starting_structure": "a measured one from the Crystallography Open Database"}, "values": {"mean_charges_e": {"Ag": 0.68, "C": 0.02, "O": -1.39, "N": -1.2, "H": 0.21, "S": 3.34}, "charges_of_unlike_sites_e": {"C1": 0.35, "C2": -0.2, "C3": -0.02, "C4": -0.01, "C5": -0.01, "C6": -0.02, "H1": 0.46, "H2": 0.47, "H3": 0.1, "H4": 0.09, "H5": 0.07, "H6": 0.08}, "mean_basin_volumes_Å3": {"Ag": 22.9, "C": 10.6, "O": 15.8, "N": 13.5, "H": 5.0, "S": 5.2}}, "ground_state": {"method": "r²SCAN+rVV10", "program": "our DFT code", "energy_above_hull_meV_per_atom": 235, "magnetic_order": "none"}, "run_times": {"this_property": ["Our DFT code, r²SCAN+rVV10 single point with Bader charges (72 atoms, 60 k-points): 49 s on 16 vCPUs (AMD EPYC)."]}}